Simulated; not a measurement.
{"formula": "Sr2Ni3Sb4", "space_group": "P-4m2", "property": "relaxed structure and formation energy", "method": {"name": "r²SCAN", "program": "dft", "known_error": "On compounds other than oxides and halides in our tests, it missed measured formation enthalpies by 0.06 eV per atom and volumes by 1.6% on average. Its competing phases and elements may have used any of our builds. Put on one zero, their energies agreed within 0.13 meV per atom in nine of ten, but about one magnetic run in fifty ended in another state."}, "notes": ["A learned potential took the relaxation's first steps, and DFT finished it. No distortion of lower symmetry was looked for, except any that an order of spins or orbitals brings, so the crystal may be unstable against one.", "The values with spin–orbit coupling rest on a further run, with no atom moved. All the others leave it out.", "The hull is built from a list of measured and predicted phases of these elements, in the same method. Most of those were relaxed by a learned potential and then loosely by DFT, which in a few left the potential's cell as it was.", "In our tests the cohesive energies of 22 transition metals missed by 0.4 eV per atom on average, and a compound carries its elements' errors in proportion.", "The states at the Fermi level are averaged over about 0.1 eV.", "A label such as Ni1 counts that element's sites, in the structure's order.", "Our list of phases has no other structure of this formula, so none was compared."], "values": {"formation_energy_eV_per_atom": -0.604, "energy_above_hull_meV_per_atom": 32, "cohesive_energy_eV_per_atom": 3.68, "band_gap_eV": 0.0, "states_at_fermi_level_per_eV_per_atom": 0.47, "unenhanced_sommerfeld_coefficient_mJ_per_K2_per_mol_of_atoms": 1.1, "density_g_per_cm3": 6.68, "volume_Å3_per_atom": 23.14, "magnetic_order": "none", "formation_energy_with_spin_orbit_eV_per_atom": -0.603, "band_gap_with_spin_orbit_eV": 0.0, "states_at_fermi_level_with_spin_orbit_per_eV_per_atom": 0.47, "dimensions_of_bonding": 3, "is_polar": false, "nearest_neighbours_Å": {"Ni–Sb": 2.47, "Sr–Ni": 3.41}, "neighbours": {"Sr": "6 Ni (2 at 3.41 and 4 at 3.52 Å) and 9 Sb (4 at 3.46, 4 at 3.48 and 1 at 3.71 Å) [1 more Sb at 3.95 Å]", "Ni1": "4 Sb at 2.52 Å, 4 Ni at 3.12 Å and 4 Sr at 3.52 Å", "Ni2": "4 Sb at 2.52 Å, 4 Ni at 3.12 Å and 4 Sr at 3.52 Å", "Ni3": "4 Sb at 2.47 Å and 4 Sr at 3.41 Å", "Sb1": "2 Ni at 2.47 Å (127° apart), 1 Sb at 3.02 Å and 5 Sr (4 at 3.46 and 1 at 3.71 Å)", "Sb2": "4 Ni at 2.52 Å, 1 Sb at 3.02 Å and 4 Sr at 3.48 Å [1 more Sr at 3.95 Å]"}, "lowest_mixture_of_other_formulas": [{"formula": "NiSb", "space_group": "P6_3/mmc", "share_of_atoms": 0.533, "formation_energy_eV_per_atom": -0.255, "structure_is_from": "the Materials Project"}, {"formula": "Sr5Sb4", "space_group": "Cmce", "share_of_atoms": 0.4, "formation_energy_eV_per_atom": -1.251, "structure_is_by_analogy": true}, {"formula": "Ni", "share_of_atoms": 0.067}], "energy_above_that_mixture_meV_per_atom": 32}, "structure": {"cell": {"a": 4.417, "c": 10.677}, "sites": [["Sr", "2g", 0, 0.5, 0.2566], ["Ni", "1a", 0, 0, 0], ["Ni", "1b", 0.5, 0.5, 0], ["Ni", "1c", 0.5, 0.5, 0.5], ["Sb", "2g", 0, 0.5, 0.6039], ["Sb", "2g", 0, 0.5, 0.8864]], "relaxed_in": "r²SCAN", "before_relaxation": {"source": "a calculated one, made by putting other elements into a structure from the Materials Project or the Crystallography Open Database and relaxing it with the learned potential PET-OMat", "space_group": "P-4m2", "cell": {"a": 4.46, "c": 10.588}, "sites": [["Sr", "2g", 0, 0.5, 0.2549], ["Ni", "1a", 0, 0, 0], ["Ni", "1b", 0.5, 0.5, 0], ["Ni", "1c", 0.5, 0.5, 0.5], ["Sb", "2g", 0, 0.5, 0.6051], ["Sb", "2g", 0, 0.5, 0.8846]]}}, "notes_on_the_results": {"notes": ["The formation energy is relative to fcc Sr (ferromagnetic in r²SCAN, unlike the real metal; the moments lower that metal by about 8 meV per Sr atom), ferromagnetic fcc Ni and rhombohedral Sb.", "No lower state came from starting with parallel spins."]}, "run_times": {"relaxation_and_ground_state": ["The learned potential PET-OMat, first guess at the structure, which DFT may not use (9 atoms): 9 s on 4 vCPUs (AMD EPYC).", "r²SCAN single point, 5 runs (9 atoms): from 12 s (144 k-points, light settings) to 28 s (432 k-points) on 4 vCPUs (AMD EPYC), summing to 96 s.", "r²SCAN relaxation (9 atoms, 196 k-points, 5 steps): 30 s on 4 vCPUs (AMD EPYC).", "r²SCAN single point with band energies (9 atoms, 256 k-points, bands at 121 k-points): 18 s on 16 vCPUs (AMD EPYC).", "r²SCAN single point with density of states (9 atoms, 147 k-points, 1,176-point k-mesh for the density of states): 23 s on 4 vCPUs (AMD EPYC).", "r²SCAN+SOC single point with density of states (9 atoms, 147 k-points, 1,176-point k-mesh for the density of states): 39 s on 16 vCPUs (AMD EPYC).", "Together these used 26 vCPU-minutes."]}}